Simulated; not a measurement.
{"formula": "PbTiO3", "space_group": "P4mm", "property": "lattice thermal conductivity", "of": {"temperature_K": 600}, "method": {"name": "the phonons' Boltzmann equation with three-phonon, four-phonon and isotope scattering, and wave-like tunnelling between branches, on forces from r²SCAN", "program": "The DFT code, phono3py 4.13 and FourPhonon 1.3, with our own scripts for the force constants", "known_error": "In our test of r²SCAN near 300 K on 7 crystals with such strongly damped phonons, it was typically a factor of 1.4 from the measured value, and mostly too low."}, "notes": ["The conductivity is a mean over directions, for the perfect lattice as it is at 0 K, whether or not that survives to this temperature.", "The force constants were fitted to the forces in 138 randomly displaced supercells, with Born charges found by perturbation theory with r²SCAN.", "The strongest bonds set the cubic forces' share, which says little of a loosely held atom.", "The carriers' medians are weighted by the heat that each mode carries, and that of the free path needn't be the product of the other two. These medians follow whichever modes still carry the heat, so more scattering can raise them.", "Branches are counted from the lowest at each wavevector.", "The phonons' mesh has 2,925 wavevectors, and a listed mode's share of the heat is that of all its equivalent wavevectors together. The modes nearest Γ also stand for the longer waves that the mesh misses, so their shares, and those of the lowest frequencies, depend on the mesh. The four-phonon rates are sampled at random, so the lifetime and share of a mode that is scattered mostly that way can be far off.", "Tunnelling between branches is in the conductivity, and is left out of the shares of the heat and of the medians. Tunnelling isn't calculated again for any figure in grains, with one isotope or without four-phonon scattering.", "The grains' walls are taken to scatter every phonon.", "Wavevectors q are in the reciprocal axes of the conventional cell.", "The vibrations are calculated without spin–orbit coupling, which can shift them with such heavy atoms.", "The remaining notes are on the crystal's structure and ground state.", "The gap in r²SCAN is typically 20 to 30% too narrow, by our tests."], "caution": "Some of these results are doubtful; see the notes after them.", "values": {"conductivity_W_per_m_K": 3.0, "conductivity_by_axis_W_per_m_K": {"a": 3.4, "b": 3.4, "c": 2.0}, "isotopically_pure_conductivity_W_per_m_K": 3.0, "conductivity_in_100_nm_grains_W_per_m_K": 2.5, "lattice_thermal_diffusivity_mm2_per_s": 1.0, "isochoric_heat_capacity_MJ_per_m3_K": 2.94, "heat_carriers": {"median_free_path_nm": 6.0, "median_speed_km_per_s": 2.9, "median_lifetime_ps": 3.4, "percent_of_heat_capacity_that_carries_half_the_heat": 2.0}, "frequency_below_which_heat_is_carried_cm-1": {"50%": 58, "90%": 441}, "percent_of_heat_by_frequency_cm-1": {"0 to 100": 60, "100 to 200": 10, "200 to 300": 9, "300 to 400": 10, "400 to 500": 4, "500 to 600": 2, "600 to 700": 2, "over 700": 4}, "percent_of_heat_by_branch": {"1": 24, "2": 17, "3": 19, "4": 3, "5": 5, "6": 5, "7 to 15": 28}, "modes_that_carry_the_most_heat": [{"branch": 3, "at": "q = (1/15, 0, 0)", "equivalent_wavevectors": 4, "frequency_cm-1": 29, "speed_km_per_s": 4.7, "lifetime_ps": 21, "percent_of_heat": 3.2}, {"branch": 3, "at": "q = (1/15, 0, 1/13)", "equivalent_wavevectors": 8, "frequency_cm-1": 37, "speed_km_per_s": 4.3, "lifetime_ps": 13, "percent_of_heat": 2.7}, {"branch": 2, "at": "q = (1/15, 0, 0)", "equivalent_wavevectors": 4, "frequency_cm-1": 20, "speed_km_per_s": 3.2, "lifetime_ps": 38, "percent_of_heat": 2.6}, {"branch": 1, "at": "q = (1/15, 0, 1/13)", "equivalent_wavevectors": 8, "frequency_cm-1": 8, "speed_km_per_s": 5.1, "lifetime_ps": 8.0, "percent_of_heat": 2.4}, {"branch": 1, "at": "q = (1/15, 0, 0)", "equivalent_wavevectors": 4, "frequency_cm-1": 17, "speed_km_per_s": 2.9, "lifetime_ps": 37, "percent_of_heat": 2.2}, {"branch": 1, "at": "q = (1/15, 1/15, 1/13)", "equivalent_wavevectors": 8, "frequency_cm-1": 18, "speed_km_per_s": 3.9, "lifetime_ps": 11, "percent_of_heat": 1.8}, {"branch": 3, "at": "q = (1/15, 1/15, 1/13)", "equivalent_wavevectors": 8, "frequency_cm-1": 49, "speed_km_per_s": 4.3, "lifetime_ps": 9.5, "percent_of_heat": 1.8}, {"branch": 3, "at": "q = (1/15, 1/15, 0)", "equivalent_wavevectors": 4, "frequency_cm-1": 45, "speed_km_per_s": 4.7, "lifetime_ps": 14, "percent_of_heat": 1.7}], "heat_capacity_weighted_anharmonic_linewidth_percent_of_frequency": 7.9, "cubic_forces_at_classical_thermal_displacements_percent_of_harmonic": 21, "four_phonon_percent_of_heat_carrying_phonons_scattering": 24, "tunnelling_percent_of_conductivity": 20}, "structure": {"cell": {"a": 3.842, "c": 4.486}, "sites": [["Pb", "1a", 0, 0, 0], ["Ti", "1b", 0.5, 0.5, 0.4515], ["O", "1b", 0.5, 0.5, 0.8396], ["O", "2c", 0.5, 0, 0.3486]], "relaxed_in": "r²SCAN", "starting_structure": "a measured one from the Crystallography Open Database"}, "ground_state": {"method": "r²SCAN", "program": "dft", "energy_above_hull_meV_per_atom": 0, "magnetic_order": "none"}, "notes_on_the_results": {"notes": ["The conductivity would be 28% higher without four-phonon scattering, and 1% lower in the relaxation-time approximation.", "Our own correction for the longest sound waves, which phono3py's mesh samples poorly, gives 8% of the conductivity.", "At 600 K its phonons are strongly damped. Heat then also shifts their frequencies, which is left out, and can change the value by a third or more.", "A separate calculation of its harmonic spectrum, by frozen waves, found no imaginary mode at its own wavevectors.", "The remaining notes are on the crystal's structure and ground state.", "Its cell's c ends 8% longer than in the measured structure from which it began, which is beyond the usual error."]}, "run_times": {"this_property": ["Drawing of randomly displaced supercells: 1 s on 4 vCPUs (AMD EPYC).", "r²SCAN single point, 142 runs: from 10 s (20 atoms, 2×2×2 k-mesh) to 48 s (30 atoms, 18 k-points) on 4 vCPUs (Intel Xeon), summing to 56 min.", "r²SCAN DFPT permittivity and Born charges with their ground state (5 atoms, 150 k-points, 600-point k-mesh for the field's response in a reduced basis): 32 s on 4 vCPUs (AMD EPYC).", "phono3py and FourPhonon, phonon Boltzmann transport with three-phonon scattering and randomly sampled four-phonon processes, after a fit of force constants to given forces (5 atoms, 2,925 three-phonon q-points): 3.1 min on 16 vCPUs (AMD EPYC).", "Together these used 4.6 vCPU-hours."]}}